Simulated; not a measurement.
{"formula": "PdGeO4", "space_group": "C2/m", "property": "point defect", "of": {"defect": "Al on Ge's site"}, "method": {"name": "r²SCAN+rVV10 supercell at one k-point, searched from several starting structures in PBEsol, relaxed in VASP, given its energies by single points in our DFT code, corrected for its size, and set against HSE06's band edges", "program": "VASP 6.6.1 for the supercells' structures, with our DFT code for their energies, our DFT code for the band edges and the permittivity, and pydefect 0.10.1 for the correction", "known_error": "Twenty-four acceptors' levels were 0.26 eV from measured ones on average, and mostly too deep; formation energies were 0.5 eV off for Schottky and Frenkel pairs, nearly all in halides, and a like calculation of neutral oxygen vacancies was 0.8 eV off. All those tests but the oxygen vacancies' had VASP's energies for the supercells, and not our DFT code's. The cells weren't relaxed again in our DFT code, which would usually change the energies only slightly."}, "notes": ["Charges from +1 to −1 were calculated, in a supercell of 72 atoms whose images lie 9.9 Å apart. There, at one mean-value k-point, away from Γ, VASP relaxed nine defect structures with PBEsol, and then, with r²SCAN+rVV10, the best at each charge that the defect held. A relaxation stops, often at its first step in the second functional, once it is predicted to gain under 4 meV more in the first or 8 meV in the second, and that gain is counted. One that runs out of steps may have up to 50 meV left. The size correction (after Kumagai and Oba) uses a static permittivity of 3.7 to 14.9 by axis.", "Each charge's spin was chosen at a k-point that splits degenerate levels, and in PBEsol unless another came close there, so a higher one may be the true one. Only the nearest neighbours are listed, so longer bonds may be left out. In such a compound of Pd, HSE06's gap may be too wide as well as too narrow, and the levels' depths err with it. The edges' error also passes into the formation energies of charged states, and of those with a shallow or localised carrier.", "The remaining notes are on the crystal's structure and ground state.", "In our tests on compounds of Rh, Ir, Pd, Pt or Au with oxygen or a halogen, the gap in r²SCAN+rVV10 was typically 30 to 50% narrower than HSE06's, which may itself be too wide."], "caution": "Some of these results are doubtful; see the notes after them.", "values": {"host_band_gap_eV": 3.11, "stable_charges": null, "transition_levels": [{"charges": "+1/0", "above_valence_band_eV": null, "below_conduction_band_eV": null}, {"charges": "0/-1", "above_valence_band_eV": null, "below_conduction_band_eV": null}], "formation_energy_with_fermi_level_at_valence_band_top_eV": {"+1": null, "0": 1.34, "-1": 2.59}, "formation_energy_with_fermi_level_in_mid_gap_eV": 1.03, "growth_for_these_energies": {"chemical_potentials_from_elements_at_0_K_eV": {"Al": -8.03, "Ge": -5.17}, "in_equilibrium_with": ["the phases into which the crystal would decompose, in its place", "solid GeO₂ from the Materials Project", "solid PdO₂ (structure by analogy)", "solid Pd₂O₃ from OQMD", "solid Al₂GeO₅ (structure by analogy)"]}, "unpaired_electrons": {"+1": null, "0": 1, "-1": 0}}, "structure": {"cell": {"a": 8.943, "b": 2.937, "c": 5.132, "beta": 101}, "sites": [["Pd", "2a", 0, 0, 0], ["Ge", "2d", 0, 0.5, 0.5], ["O", "4i", 0.1097, 0, 0.3792], ["O", "4i", 0.3891, 0, 0.1441]], "relaxed_in": "r²SCAN+rVV10", "starting_structure": "a calculated one from the Alexandria database"}, "ground_state": {"method": "r²SCAN+rVV10", "program": "our DFT code", "energy_above_hull_meV_per_atom": 95, "magnetic_order": "none"}, "notes_on_the_results": {"notes": ["Aligned by the mean electrostatic potential, HSE06's valence-band top lies 0.95 eV below r²SCAN+rVV10's, and its conduction-band bottom 0.36 eV above r²SCAN+rVV10's, whose gap is 1.79 eV with the supercell's settings. Unless it is said below, a deep level stays put while those edges move, so its depth changes by that edge's shift.", "The formation energies and levels are from single points in our DFT code with r²SCAN+rVV10, at the same k-point, on the structures that VASP relaxed: the perfect cell's and the defect's at charges of +1, 0 and −1, and also as the trapped hole distorts it. The elements' energies are our DFT code's too, as the chemical potentials are. The structures, the spins, the orbitals that decide which states count and the relaxation that follows a capture are VASP's. So are r²SCAN's own gap and band edges above.", "At a charge of −1, it has 6 O at 1.89 to 1.93 Å, where Ge had 6 O at 1.90 to 1.93 Å. At a charge of 0, with one unpaired electron and 61% of the atoms' spin on four O, it has 6 O at 1.89 to 1.92 Å, where Ge had 6 O at 1.90 to 1.93 Å. At a charge of +1, with two unpaired electrons and 61% of the atoms' spin on four O, it has 6 O at 1.89 to 1.92 Å, where Ge had 6 O at 1.90 to 1.93 Å.", "By these energies the crystal can't form from O₂ at 1000 K and 1 bar (−1.10 eV for O), so, of the growths that its competing phases allow, the one that needs the least of that gas is taken, whether or not it is the best. These energies put the crystal 95 meV per atom above its competing phases of other formulas, so it is taken as level with them, which narrows the chemical potentials' range or fixes them.", "The following capture's numbers are only for information, and aren't settled, since its level may in truth be shallow. At a charge of 0 the defect can capture an electron from the conduction-band bottom, which frees 1.86 eV. The atoms then move, by 0.6 amu^½ Å in mass-weighted distance, and give 0.22 eV to phonons, so the emission peaks at 1.64 eV. Of that relaxation, 0.14 eV is the correction for the cell's size, mostly for the ions' polarisation beyond it. The motion and its forces are only those within the cell. They relax too little within the cell for the phonons' energy to be told from noise, but by a classical estimate the band is 0.25 eV wide at half its height at 300 K. As it came, that energy is 62 meV, for a Huang–Rhys factor of 3.5, which is only for information. The two states' parabolas cross 3.1 eV up, which is the classical barrier to capture without light. Any error in HSE06's gap passes into these energies.", "With the Fermi level less than 0.52 eV below the conduction-band bottom its energy is below zero, so it would form until it had pushed the Fermi level back. No growth is in equilibrium with so unstable a crystal. Its own atoms' chemical potentials are on average 0.09 eV higher than those that are used, and one element's may be many times that, which would shift the formation energies, but not the levels.", "With two or more holes, this defect may have a lower structure than the search found, since two O atoms can then bond, and not every pair was tried. So the values that this is likeliest to change aren't given, and the others are for the structures that were found."]}, "run_times": {"this_property": ["Our DFT code, r²SCAN single point, 2 runs (6 atoms): 5 s (128 k-points) and 9 s (648 k-points) on 4 vCPUs (AMD EPYC).", "Our DFT code, r²SCAN single point with band energies, 3 runs (6 atoms, 128 k-points): from 6 s (bands at 45 k-points) to 8 s (bands at 235 k-points) on 4 vCPUs (AMD EPYC), summing to 20 s.", "Our DFT code, HSE06 single point with band energies (6 atoms, 128 k-points, bands at 4 k-points): 43 s on 16 vCPUs (AMD EPYC).", "Our DFT code, r²SCAN single point with band energies (6 atoms, 288 k-points, bands at 4 k-points): 7 s on 4 vCPUs (AMD EPYC).", "Our DFT code, r²SCAN DFPT Γ-point phonons, permittivity and Born charges with their ground state (6 atoms, 240 k-points, further k-points of its own for the field's response): 17 s on 16 vCPUs (AMD EPYC).", "pydefect, finite-size charge corrections, 20 runs: 2 to 4 s each on 4 vCPUs, summing to 51 s.", "Our DFT code, r²SCAN+rVV10 single point, 5 runs (72 atoms, 1 k-point): from 26 s (charged cell) to 68 s (spin-polarised) on 4 vCPUs (Intel Xeon), summing to 3.4 min.", "Our DFT code, r²SCAN+rVV10 single point with band energies, 2 runs (6 atoms, 288 k-points): 9 s (bands at 4 k-points) and 19 s (bands at 22 k-points) on 4 vCPUs (Intel Xeon).", "Its runs, timed or not, include those on the perfect crystal, and any on an element, but not those behind its hull of competing phases."]}}